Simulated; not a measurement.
{"formula": "PbMg(SO4)2", "space_group": "C2/m", "property": "relaxed structure and formation energy", "method": {"name": "r²SCAN", "program": "dft", "known_error": "On oxides and halides in our tests, it missed measured formation enthalpies by 0.07 eV per atom and volumes by 1% on average. Its competing phases and elements may have used any of our builds. Put on one zero, their energies agreed within 0.13 meV per atom in nine of ten, but about one magnetic run in fifty ended in another state."}, "notes": ["A learned potential took the relaxation's first steps, and DFT finished it. No distortion of lower symmetry was looked for, except any that an order of spins or orbitals brings, so the crystal may be unstable against one.", "The values with spin–orbit coupling rest on a further run, with no atom moved. All the others leave it out. In our tests on four compounds of Pb, formation energies lay 0.12 eV per atom below measured enthalpies on average without the coupling, and 0.03 below with it.", "The hull is built from a list of measured and predicted phases of these elements, in the same method. Most of those were relaxed by a learned potential and then loosely by DFT, which in a few left the potential's cell as it was.", "Without spin–orbit coupling, which lowers free atoms of Tl, Pb, Bi and Po, the cohesive energy is too high.", "A label such as O1 counts that element's sites, in the structure's order.", "Our list of phases has no other structure of this formula, so none was compared.", "The gap in r²SCAN is typically 20 to 30% too narrow, by our tests.", "With spin–orbit coupling a gap in r²SCAN is usually too narrow, so it needn't be nearer the real one than the gap without."], "values": {"formation_energy_eV_per_atom": -1.856, "energy_above_hull_meV_per_atom": 0, "cohesive_energy_eV_per_atom": 4.62, "band_gap_eV": 5.26, "gap_is_direct": false, "least_direct_gap_eV": 5.42, "density_g_per_cm3": 4.41, "volume_Å3_per_atom": 13.3, "magnetic_order": "none", "formation_energy_with_spin_orbit_eV_per_atom": -1.824, "band_gap_with_spin_orbit_eV": 4.46, "least_direct_gap_with_spin_orbit_eV": 4.46, "dimensions_of_bonding": 3, "is_polar": false, "nearest_neighbours_Å": {"S–O": 1.45, "Mg–O": 2.0, "Pb–O": 2.61}, "neighbours": {"Pb": "10 O (4 at 2.61, 2 at 2.65 and 4 at 3.12 Å)", "Mg": "6 O (2 at 2.00 and 4 at 2.09 Å) [MgO₆ octahedron, angles 84 to 96°]", "S": "4 O (1 at 1.45, 1 at 1.48 and 2 at 1.49 Å)", "O1": "1 S at 1.45 Å and 1 Mg at 2.00 Å", "O2": "1 S at 1.48 Å and 3 Pb (1 at 2.65 and 2 at 3.12 Å)", "O3": "1 S at 1.49 Å, 1 Mg at 2.09 Å and 1 Pb at 2.61 Å"}, "shortest_distances_of_other_pairs_Å": {"Pb–S": 3.48, "Pb–Mg": 3.72}, "lowest_mixture_of_other_formulas": [{"formula": "MgSO4", "space_group": "Cmcm", "share_of_atoms": 0.5, "formation_energy_eV_per_atom": -2.123, "structure_is_from": "the Materials Project"}, {"formula": "PbSO4", "space_group": "Pnma", "share_of_atoms": 0.5, "formation_energy_eV_per_atom": -1.587}], "energy_above_that_mixture_meV_per_atom": -1}, "structure": {"cell": {"a": 8.229, "b": 5.221, "c": 7.442, "beta": 93.37}, "sites": [["Pb", "2a", 0, 0, 0], ["Mg", "2c", 0, 0, 0.5], ["S", "4i", 0.3654, 0, 0.7209], ["O", "4i", 0.2363, 0, 0.5795], ["O", "4i", 0.3056, 0, 0.9049], ["O", "8j", 0.031, 0.2679, 0.2965]], "relaxed_in": "r²SCAN", "before_relaxation": {"source": "a calculated one, made by putting other elements into a structure from the Materials Project or the Crystallography Open Database and relaxing it with the learned potential PET-OMat", "space_group": "C2/m", "cell": {"a": 8.412, "b": 5.27, "c": 7.527, "beta": 92.51}, "sites": [["Pb", "2a", 0, 0, 0], ["Mg", "2c", 0, 0, 0.5], ["S", "4i", 0.3596, 0, 0.722], ["O", "4i", 0.2322, 0, 0.5838], ["O", "4i", 0.3005, 0, 0.9061], ["O", "8j", 0.0382, 0.2683, 0.2967]]}}, "notes_on_the_results": {"notes": ["Through its 10 O, Pb shares edges with 6 Pb, 2 Mg and 4 S, and corners with 2 S. Through its 6 O, Mg shares edges with 2 Pb, and corners with 6 S. Through its 4 O, S shares edges with 2 Pb, and corners with 1 Pb and 3 Mg.", "The formation energy is relative to fcc Pb, hcp Mg, orthorhombic S₈ and O₂ molecules.", "The relaxed crystal is itself among the listed phases, one from Alexandria.", "No moments survive from a start with parallel spins.", "The band gap is indirect, from a point near k = (0.06, 0, 0.39) to the zone-boundary point k = (0.5, 0.5, 0). The least direct gap lies at the zone-boundary point k = (0, 0, 0.5). Here k is in the reciprocal axes of the conventional cell."]}, "run_times": {"relaxation_and_ground_state": ["The learned potential PET-MAD, first guess at the structure, which DFT may not use (12 atoms): 13 s on 4 vCPUs (Intel Xeon).", "r²SCAN single point, 2 runs (12 atoms): 3 s (48 k-points) and 9 s (63 k-points, spin-polarised) on 4 vCPUs.", "r²SCAN relaxation, 2 runs (12 atoms): 11 s (256 k-points, 2 steps) and 21 s (63 k-points, 8 steps) on 4 vCPUs.", "r²SCAN single point with band energies, 3 runs (12 atoms, 63 k-points): from 6 s (bands at 38 k-points) to 14 s (bands at 30 k-points) on 4 vCPUs (Intel Xeon), summing to 34 s.", "r²SCAN+SOC single point with band energies (12 atoms, 48 k-points, bands at 11 k-points): 11 s on 4 vCPUs (Intel Xeon 6975P-C).", "r²SCAN+SOC single point with band energies (12 atoms, 48 k-points, with a search for the band edges over many further k-points): 3 s on one H100 GPU.", "Together these used 6.8 vCPU-minutes and 3 s of an H100."]}}